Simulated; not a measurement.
{"formula": "Ca5B3N6", "space_group": "Im-3m", "property": "optical response and colour of a metal", "method": {"name": "r²SCAN", "program": "dft", "known_error": "In our tests on 21 metals, its reflectance near 633 nm missed the measured one by 4 percentage points in the median, but by 19 to 28 in copper, TiN and AuAl₂, and in an earlier test by 38 in VN."}, "notes": ["The spectrum is that of independent particles, without local fields or spin–orbit coupling. The free electrons' damping isn't calculated, but taken as 0.1 eV. The transitions between bands are smeared by 0.1 eV, and their lifetimes, which would smooth peaks and dips, are left out.", "A reflectance is a flat surface's at normal incidence, and the colour is that of its mirror reflection in daylight. They and ε are means over polarisations. The film is free-standing and has that mean ε, and the sunlight is AM1.5G. The sphere is far smaller than the wavelength, and a value for a range is a mean over photon energy.", "The lowest plasmon is taken as the first energy at which ε₁ rises through zero with an ε₂ under 2, or under 5 if that zero is sharp. The strongest peak of energy loss can lie far higher."], "values": {"unscreened_plasma_energy_of_free_electrons_eV": 1.94, "lowest_plasmon_eV": 1.28, "interband_onset_eV": null, "width_of_clear_window_above_plasmon_eV": 0.0, "reflectance_percent": {"450 nm": 11, "550 nm": 9, "633 nm": 8, "650 nm": 7}, "permittivity_at_633_nm": {"ε1": 3.1, "ε2": 0.51}, "interband_ε2": {"0.5 eV": 20, "0.75 eV": 4.5, "1 eV": 1.5, "1.25 eV": 1.3, "1.5 eV": 0.71, "2 eV": 0.55, "3 eV": 0.91, "5 eV": 4.7}, "colour_CIELAB": {"L*": 36, "a*": 4, "b*": -7, "C*": 8}, "sunlight_absorbed_by_an_opaque_piece_percent": 78, "daylight_through_a_10_nm_film_percent": 90, "absorption_of_a_small_sphere_in_water_um2_per_um3": {"400 to 700 nm": 3.2, "700 to 1350 nm": 17}, "mean_interband_ε2_from_800_to_2500_nm": 4.1}, "structure": {"cell": {"a": 7.343}, "sites": [["Ca", "2a", 0, 0, 0], ["Ca", "8c", 0.25, 0.25, 0.25], ["B", "6b", 0, 0.5, 0.5], ["N", "12e", 0.3174, 0, 0]], "relaxed_in": "r²SCAN", "starting_structure": "a calculated one from the Materials Project"}, "ground_state": {"method": "r²SCAN", "program": "dft", "energy_above_hull_meV_per_atom": 41, "magnetic_order": "none"}, "notes_on_the_results": {"notes": ["With the transitions between bands, the lowest plasmon lies at 1.28 eV, where the mean ε₁ rises through zero and ε₂, with the free electrons' part, is 1.5.", "Up to 8 eV, the mean ε₂ of the transitions between bands has local peaks of 1.1 at 2.2 eV, 1.0 at 3.4 eV and 7.2 at 4.6 eV. It is already over 1 at 0.3 eV, the lowest energy that is looked at, so no onset is given. But it falls under 1 higher up. Counting only energies below 5 eV, it stays there longest from 2.25 eV, and that stretch ends at 3.35 eV. It is over 1 at the plasmon, so no clear window, in which it would stay under 1, opens there.", "Between 0.5 and 5 eV, a small sphere of it in water absorbs with its most prominent peak at 1.01 eV, where its cross-section for each volume is 56 μm² per μm³ and ε is −3.1 + 1.8i. The sphere's plasmon needs ε₁ near −3.5 and a small ε₂."]}, "run_times": {"this_property": ["r²SCAN single point with independent-particle optics (14 atoms, 7×7×7 k-mesh, 132 bands, k·p interpolation between the k-points): 36 s on 4 vCPUs (AMD EPYC)."]}}